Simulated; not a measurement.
{"formula": "LaAuSnTe3", "space_group": "Cmcm", "property": "Bader charges", "method": {"name": "r²SCAN+rVV10, with Bader's analysis of the density", "program": "our DFT code", "known_error": "In our tests on over 100 crystals, our DFT code's and VASP's mean charges of an element differed by 0.01 e in the median, and by about 0.3 e at most, in perchlorates, where our DFT code's match a calculation with all the electrons."}, "notes": ["Sites are numbered by element in the order of the structure's list, and are given only where an element's atoms differ by 0.05 e or more.", "A Bader charge is not an oxidation state: in a salt it's usually smaller, and in an alloy it also counts how the atoms share the space.", "Our own script averages the atoms' charges, and gives any maximum of the density on a bond between two like atoms of a non-metal or metalloid to those atoms.", "The values leave out spin–orbit coupling.", "The remaining notes are on the crystal's structure and ground state.", "Without spin–orbit coupling, a narrow gap in r²SCAN+rVV10 of a compound of Sb, Te, Hg or Tl can be too wide as well as too narrow."], "structure": {"cell": {"a": 4.336, "b": 14.799, "c": 11.475}, "sites": [["La", "4a", 0, 0, 0], ["Au", "4c", 0, 0.474, 0.25], ["Sn", "4c", 0, 0.7724, 0.25], ["Te", "4c", 0, 0.0961, 0.25], ["Te", "8f", 0, 0.3478, 0.0694]], "relaxed_in": "r²SCAN+rVV10", "starting_structure": "a calculated one from the Open Quantum Materials Database"}, "values": {"mean_charges_e": {"La": 1.68, "Au": -0.48, "Sn": 0.81, "Te": -0.67}, "charges_of_unlike_sites_e": {"Te1": -0.59, "Te2": -0.71}, "mean_basin_volumes_Å3": {"La": 22.6, "Au": 25.9, "Sn": 26.1, "Te": 36.5}}, "ground_state": {"method": "r²SCAN+rVV10", "program": "our DFT code", "energy_above_hull_meV_per_atom": 104, "magnetic_order": "none"}, "run_times": {"this_property": ["Our DFT code, r²SCAN+rVV10 single point with Bader charges (12 atoms, 120 k-points): 43 s on 4 vCPUs (AMD EPYC)."]}}